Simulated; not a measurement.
{"formula": "YNiCuGa2", "space_group": "I-4m2", "property": "Bader charges", "method": {"name": "r²SCAN, with Bader's analysis of the density", "program": "our DFT code", "known_error": "In our tests on over 100 crystals, our DFT code's and VASP's mean charges of an element differed by 0.01 e in the median, and by about 0.3 e at most, in perchlorates, where our DFT code's match a calculation with all the electrons."}, "notes": ["A Bader charge is not an oxidation state: in a salt it's usually smaller, and in an alloy it also counts how the atoms share the space.", "Our own script averages the atoms' charges, and gives any maximum of the density on a bond between two like atoms of a non-metal or metalloid to those atoms.", "Electrons between the atoms, as in an electride, count as an atom's unless the density has a maximum there."], "values": {"mean_charges_e": {"Y": 1.75, "Ni": -0.58, "Cu": -0.45, "Ga": -0.36}, "mean_basin_volumes_Å3": {"Y": 15.8, "Ni": 15.9, "Cu": 15.5, "Ga": 17.7}}, "structure": {"cell": {"a": 4.104, "c": 9.819}, "sites": [["Y", "2a", 0, 0, 0], ["Ni", "2c", 0, 0.5, 0.25], ["Cu", "2d", 0, 0.5, 0.75], ["Ga", "4e", 0, 0, 0.3721]], "relaxed_in": "r²SCAN", "starting_structure": "a calculated one from the Alexandria database"}, "ground_state": {"method": "r²SCAN", "program": "our DFT code", "energy_above_hull_meV_per_atom": 51, "magnetic_order": "none"}, "run_times": {"this_property": ["Our DFT code, r²SCAN single point with Bader charges (5 atoms, 1,125 k-points): 25 s on 4 vCPUs (AMD EPYC)."]}}